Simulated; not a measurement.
{"formula": "KCdUTe3", "space_group": "P2_1/m", "property": "electric field gradients and quadrupole couplings", "method": {"name": "r²SCAN+rVV10", "program": "dft", "known_error": "In our tests on 74 crystals, none a known magnet or with a U, 83 quadrupole couplings lay typically 10% from the measured ones, but small ones can be far off, and in four salts with nearly degenerate d orbitals Fe's Mössbauer splittings were mostly 1.6 to 3 times too large."}, "notes": ["The gradients are for atoms at rest. Vzz is the tensor's principal value of largest size. A coupling is the size of eQVzz/h, for the isotope's tabulated quadrupole moment Q (Stone, IAEA, INDC(NDS)-0833, 2021). A site's number counts its element's sites in the structure's order.", "Spin–orbit coupling is left out, which can move the gradients at and beside U and Te. In our tests it moved some heavy elements' by next to nothing, and Bi's in Bi₂Se₃ by over half.", "The gradients are those of the magnetic state, whose order, uneven filling of the orbitals or slight distortion can give a site a gradient or an asymmetry that the structure's symmetry forbids. Where it makes a site's atoms differ, the largest is given. An NQR line leaves out the hyperfine field of that order, which would split it.", "The remaining notes are on the crystal's structure and ground state.", "A partly filled 5f shell has several states in r²SCAN, and a calculation can end in one that is up to 0.1 eV per atom above the lowest, with another gap and another ranking of the magnetic orders.", "The ground state's moments on uranium are the spins alone, without the orbital moments that spin–orbit coupling brings. The real moments on uranium, and their order, may be quite different, or they may vanish.", "With spin–orbit coupling a gap in r²SCAN+rVV10 is usually too narrow, so it needn't be nearer the real one than the gap without.", "r²SCAN+rVV10 can choose the wrong magnetic order, or give one to a crystal that really has none."], "caution": "The crystal's structure or ground state is in some doubt; see the notes after the results.", "structure": {"cell": {"a": 9.433, "b": 4.563, "c": 10.537, "beta": 105.44}, "sites": [["K", "2e", 0.2098, 0.25, 0.2424], ["Cd", "2e", 0.0854, 0.25, 0.6063], ["U", "2e", 0.6767, 0.25, 0.1402], ["Te", "2e", 0.0905, 0.25, 0.8718], ["Te", "2e", 0.5447, 0.25, 0.8331], ["Te", "2e", 0.7691, 0.25, 0.4678]], "relaxed_in": "r²SCAN+rVV10", "starting_structure": "a calculated one from the Alexandria database"}, "values": {"sites": {"K": {"Vzz_1e21_V_per_m2": 0.96, "asymmetry": 0.07, "Vzz_axis": "towards a neighbouring Te", "isotope": "39K", "quadrupole_coupling_size_MHz": 1.41, "highest_NQR_line_MHz": 0.703}, "Cd": {"Vzz_1e21_V_per_m2": -3.62, "asymmetry": 0.5}, "U": {"Vzz_1e21_V_per_m2": null}, "Te1": {"Vzz_1e21_V_per_m2": 28.7, "asymmetry": 0.1}, "Te2": {"Vzz_1e21_V_per_m2": 0.78, "asymmetry": 0.37}, "Te3": {"Vzz_1e21_V_per_m2": -19.7, "asymmetry": 0.16}}}, "ground_state": {"method": "r²SCAN+rVV10", "program": "dft", "energy_above_hull_meV_per_atom": 39, "magnetic_order": "ferromagnetic", "kind_of_order_is_decided_in_this_method": false}, "notes_on_the_results": {"notes": ["In 10²¹ V/m², Vzz comes out as +9.63 (asymmetry 0.11) at U. That isn't given as a value, since the f shell may be partly filled, and this calculation can't be relied on for which of its orbitals are filled.", "The remaining notes are on the crystal's structure and ground state.", "The magnetic order is undecided, since the lowest states are too close to rank with confidence.", "The gap depends on the order: in r²SCAN+rVV10 and on the same k-points, another state, with opposed spins and no net moment, has a gap that is 0.28 eV wider.", "The magnetic order is in doubt, since the runs that ranked the orders may have filled the orbitals differently.", "In r²SCAN+rVV10, a gap as narrow as this crystal's is often half the real one, or less."]}, "run_times": {"this_property": ["r²SCAN+rVV10 single point with electric field gradients (12 atoms, 96 k-points, spin-polarised): 9.8 min on 16 vCPUs (Intel Xeon)."]}}